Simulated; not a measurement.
{"formula": "Nb6WSn", "space_group": "Pm-3", "property": "Mössbauer parameters", "of": {"nucleus": "119Sn"}, "method": {"name": "r²SCAN", "program": "dft", "known_error": "In our tests its isomer shifts missed 27 measured ones by 0.12 mm/s on average, and its splittings were typically a quarter off, and too large for tin(II)."}, "notes": ["The parameters are for atoms at rest. Velocities are for the γ ray of 23.87 keV.", "The isomer shift is against CaSnO₃ or SnO₂, from the density at the nucleus by a straight line that is fitted to the measured shifts of 27 sites. How well it ranks similar crystals hasn't been tested.", "The values leave out spin–orbit coupling."], "structure": {"cell": {"a": 5.254}, "sites": [["Nb", "6f", 0.2397, 0, 0.5], ["W", "1a", 0, 0, 0], ["Sn", "1b", 0.5, 0.5, 0.5]], "relaxed_in": "r²SCAN", "starting_structure": "a calculated one from the Alexandria database"}, "values": {"sites": {"Sn": {"isomer_shift_mm_per_s": 1.45, "quadrupole_splitting_mm_per_s": 0}}}, "ground_state": {"method": "r²SCAN", "program": "dft", "energy_above_hull_meV_per_atom": 10, "magnetic_order": "none"}, "notes_on_the_results": {"notes": ["By Löwdin's projections, Sn's valence shell holds 1.19 s and 3.03 p electrons. These counts move charge from anions to cations, so they compare only between sites with like neighbours, and to about 0.03 electron. In a few test crystals an s electron was worth about +3.6 mm/s of shift, and a p electron −0.4."]}, "run_times": {"this_property": ["r²SCAN single point with electric field gradients (8 atoms, 2,662 k-points): 7 s on 16 vCPUs (AMD EPYC).", "r²SCAN single point with electric field gradients (8 atoms, 1,372 k-points): 17 s on 4 vCPUs (AMD EPYC).", "r²SCAN single point (8 atoms, 686 k-points): 14 s on 4 vCPUs (AMD EPYC).", "Together these used 3.9 vCPU-minutes."]}}